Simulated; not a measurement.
{"formula": "InSbS3", "space_group": "Pnma", "property": "point defect", "of": {"defect": "Sn on In's site"}, "method": {"name": "r²SCAN+rVV10 supercell at one k-point, searched from several starting structures in PBEsol, corrected for its size, and set against HSE06's band edges, with the energies of the states that are stable or nearly so from a larger supercell of 120 atoms", "program": "VASP 6.6.1, with our DFT code for the band edges and the permittivity, and pydefect 0.10.1 for the correction", "known_error": "Twenty donors' levels were 0.15 eV from measured ones on average, but the seven deeper than 0.1 eV were 0.4 off and the worst 1.4; formation energies were 0.5 eV off for Schottky and Frenkel pairs, nearly all in halides, and a like calculation of neutral oxygen vacancies was 0.8 eV off; those tests had no larger supercell."}, "notes": ["Charges from +1 to −1 were calculated, in a supercell of 60 atoms whose images lie 10.1 Å apart. There, at one mean-value k-point, away from Γ, VASP relaxed 15 defect structures with PBEsol, and then, with r²SCAN+rVV10, the best at each charge that the defect held. A relaxation stops, often at its first step in the second functional, once it is predicted to gain under 4 meV more in the first or 8 meV in the second, and that gain is counted. One that runs out of steps may have up to 50 meV left. The size correction (after Kumagai and Oba) uses a static permittivity of 16 to 37 by axis.", "Only the nearest neighbours are listed, so longer bonds may be left out.", "The remaining notes are on the crystal's structure and ground state.", "The gap in r²SCAN+rVV10 is typically 20 to 30% too narrow, by our tests."], "caution": "Some of these results are doubtful; see the notes after them.", "values": {"host_band_gap_eV": 2.14, "stable_charges": [1, -1], "further_charges_may_be_stable": true, "transition_levels": [{"charges": "+1/-1", "above_valence_band_eV": 1.83, "below_conduction_band_eV": 0.3}], "formation_energy_with_fermi_level_at_valence_band_top_eV": {"+1": -1.35, "-1": 2.32}, "formation_energy_with_fermi_level_in_mid_gap_eV": -0.28, "growth_for_these_energies": {"favours_the_defect": "most", "chemical_potentials_from_elements_at_0_K_eV": {"Sn": -0.51, "In": -1.19}, "in_equilibrium_with": ["solid Sb₂S₃ from the Materials Project", "solid Sn₂S₃ from the Materials Project"]}}, "structure": {"cell": {"a": 9.325, "b": 3.824, "c": 13.277}, "sites": [["In", "4c", 0.1526, 0.25, 0.0438], ["Sb", "4c", 0.0268, 0.25, 0.6505], ["S", "4c", 0.001, 0.25, 0.8833], ["S", "4c", 0.1587, 0.25, 0.484], ["S", "4c", 0.3094, 0.25, 0.2082]], "relaxed_in": "r²SCAN+rVV10", "starting_structure": "a calculated one from the Materials Project"}, "ground_state": {"method": "r²SCAN+rVV10", "program": "our DFT code", "energy_above_hull_meV_per_atom": 0, "magnetic_order": "none"}, "notes_on_the_results": {"notes": ["Aligned by the mean electrostatic potential, HSE06's valence-band top lies 0.30 eV below r²SCAN+rVV10's, and its conduction-band bottom 0.21 eV above r²SCAN+rVV10's, whose gap is 1.62 eV with the supercell's settings. These values leave out spin–orbit coupling, which narrows the ground state's gap by 0.03 eV. Unless it is said below, a deep level stays put while those edges move, so its depth changes by that edge's shift.", "With r²SCAN+rVV10, VASP also relaxed the states that are stable or nearly so in a larger supercell, of 120 atoms whose images lie 14.8 Å apart, and corrected them likewise. That changed their energies by −0.02 eV at +1, +0.01 eV at 0, +0.01 eV at 0 with the electron trapped and −0.06 eV at −1. The results include those changes, while the structures, the relaxation that follows a capture and any other state's energy are the first cell's. Counting from the valence-band top, the first cell alone gave (+1/0) at 1.81 eV; (0/−1) unsettled at 1.90 eV.", "The level (+1/−1) takes more than one electron at once, but there the charge 0 lies 0.00 eV higher with its electron self-trapped (and its self-interaction taken out), so near that a negative U isn't shown.", "At a charge of +1, it has 6 S at 2.50 to 2.66 Å, where In had 6 S at 2.56 to 2.72 Å. At a charge of −1, it has 6 S at 2.68 to 2.91 Å, where In had 6 S at 2.56 to 2.72 Å.", "The following capture's numbers are only for information, and aren't settled, since one of its two states is never stable. At a charge of 0 the defect can capture a hole from the valence-band top, which frees 1.84 eV. The atoms then move, by 2.3 amu^½ Å in mass-weighted distance, and give 0.46 eV to phonons, so the emission peaks at 1.37 eV. Of that relaxation, 0.13 eV is the correction for the cell's size, mostly for the ions' polarisation beyond it. The motion and its forces are only those within the cell. By the forces that set off that motion, the phonons' mean energy is 29 meV, and so the Huang–Rhys factor is 16. That makes the band 0.27 eV wide at half its height in the cold, and 0.38 eV at 300 K. The two states' parabolas cross 1.0 eV up, which is the classical barrier to capture without light. Any error in HSE06's gap passes into these energies. This capture is at the level (+1/0), 1.84 eV above the valence-band top and 0.30 eV below the conduction-band bottom. That isn't among the levels above, since the state at a charge of 0 misses being stable by 0.00 eV where it comes nearest. In that state the electron traps itself. 34% of its orbital is on one Sn, with 45% in all on six S nearby. The Sn's 6 bonds to S, of 2.50 to 2.66 Å, lengthen by between 0.06 and 0.15 Å.", "With the Fermi level at the valence-band top, the formation energy is 0.49 eV at a charge of 0. By these runs that charge is never stable.", "With the Fermi level less than 1.35 eV above the valence-band top its energy is below zero, so it would form until it had pushed the Fermi level back.", "The remaining notes are on the crystal's structure and ground state.", "Learned potentials relaxed some other structures of this formula and put them higher, and DFT didn't calculate them, so one may still be lower."]}, "run_times": {"this_property": ["Our DFT code, r²SCAN single point, 2 runs (20 atoms): 11 s (20 k-points) and 27 s (84 k-points) on 4 vCPUs (AMD EPYC).", "Our DFT code, r²SCAN single point with band energies, 2 runs (20 atoms, 20 k-points): 8 s (bands at 24 k-points) and 14 s (bands at 67 k-points) on 16 vCPUs (AMD EPYC).", "Our DFT code, r²SCAN single point with band energies (20 atoms, 48 k-points, bands at 4 k-points): 20 s on 4 vCPUs (AMD EPYC).", "Our DFT code, HSE06 single point with band energies (20 atoms, 24 k-points, bands at 7 k-points): 4.7 min on 16 vCPUs (AMD EPYC).", "Our DFT code, r²SCAN DFPT Γ-point phonons, permittivity and Born charges with their ground state (20 atoms, 36 k-points, further k-points of its own for the field's response): 95 s on 16 vCPUs (AMD EPYC).", "pydefect, finite-size charge corrections, 24 runs: 2 to 4 s each on 4 vCPUs (AMD EPYC), summing to 66 s.", "Its runs, timed or not, include those on the perfect crystal, and any on an element, but not those behind its hull of competing phases."]}}